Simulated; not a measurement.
{"formula": "Ti3O3N2", "space_group": "Cm", "property": "elastic stiffness", "method": {"name": "r²SCAN, from the stresses under strains of about 1% with the atoms relaxed, at 0 K", "program": "dft", "known_error": "In our tests of r²SCAN on semiconductors and insulators without moments, the bulk modulus was typically 6% from the measured one (167 crystals), and the shear modulus 4%, mostly too high (57)."}, "notes": ["The constants are the independent ones, in Voigt's notation, with x along a and y in the plane of a and b.", "The first three moduli are a polycrystal's, as Hill's means of Reuss's and Voigt's bounds, and they give the sound speeds and the Debye temperature. The hydrostatic bulk modulus is a single crystal's, in the limit of zero pressure. The minimum conductivity is Cahill's estimate of what vibrations alone would carry in the same solid fully disordered, at high temperature, and isn't the crystal's.", "An elastically stable crystal can still have unstable vibrations.", "The remaining notes are on the crystal's structure and ground state.", "The gap in r²SCAN is typically 20 to 30% too narrow, by our tests."], "caution": "The crystal's structure or ground state is in some doubt; see the notes after the results.", "values": {"bulk_modulus_GPa": 197, "shear_modulus_GPa": 89.6, "young_modulus_GPa": 233, "poisson_ratio": 0.3, "elastically_stable": true, "elastic_constants_GPa": {"C11": 327, "C12": 159, "C13": 79.8, "C22": 362, "C23": 152, "C33": 329, "C44": 120, "C55": 84.1, "C66": 55.4, "C15": 7.8, "C25": -3.1, "C35": -3.4, "C46": 0.7}, "density_g_per_cm3": 3.98, "hydrostatic_bulk_modulus_GPa": 195, "bulk_modulus_bounds_GPa": [195, 200], "shear_modulus_bounds_GPa": [85.4, 93.7], "universal_anisotropy_index": 0.51, "bulk_over_shear_modulus": 2.2, "young_moduli_along_x_y_z_GPa": [255, 243, 264], "linear_compressibilities_along_x_y_z_per_TPa": [2.08, 0.97, 2.09], "longitudinal_sound_speed_km_per_s": 8.93, "transverse_sound_speed_km_per_s": 4.75, "mean_sound_speed_km_per_s": 5.3, "debye_temperature_K": 700, "minimum_lattice_thermal_conductivity_W_per_m_K": 2.0}, "structure": {"cell": {"a": 9.812, "b": 3.777, "c": 9.899, "beta": 90.57}, "sites": [["Ti", "2a", 0, 0, 0], ["Ti", "2a", 0.0079, 0, 0.3932], ["Ti", "2a", 0.0652, 0, 0.6951], ["Ti", "2a", 0.675, 0, 0.1936], ["Ti", "2a", 0.7204, 0, 0.4966], ["Ti", "2a", 0.73, 0, 0.8882], ["O", "2a", 0.1121, 0, 0.1842], ["O", "2a", 0.5503, 0, 0.0184], ["O", "2a", 0.6155, 0, 0.6898], ["O", "2a", 0.8186, 0, 0.3256], ["O", "2a", 0.909, 0, 0.8215], ["O", "2a", 0.9099, 0, 0.559], ["N", "2a", 0.1694, 0, 0.8663], ["N", "2a", 0.1708, 0, 0.5209], ["N", "2a", 0.5591, 0, 0.3649], ["N", "2a", 0.8192, 0, 0.0599]], "relaxed_in": "r²SCAN", "starting_structure": "a calculated one from the Alexandria database"}, "ground_state": {"method": "r²SCAN", "program": "dft", "energy_above_hull_meV_per_atom": 36, "magnetic_order": "none"}, "notes_on_the_results": {"notes": ["The remaining notes are on the crystal's structure and ground state.", "Another structure of this formula, one from the Materials Project in space group Cm too but with its atoms arranged differently, lies 26 meV per atom below the crystal."]}, "run_times": {"this_property": ["r²SCAN relaxation in a fixed cell for the elastic constants, 9 runs (16 atoms, 108 k-points): from 11 s (2 steps) to 38 s (7 steps) on 16 vCPUs (AMD EPYC), summing to 4.7 min."]}}